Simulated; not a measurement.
{"material": "GaN with In on 16.7% of the cation sites, as a (0001) film at +2% biaxial strain", "wanted": "its permittivity, stiffness and piezoelectric constants", "series": ["GaN with 8 X on cation sites, in a cell of 48 formula units, as a film at +2% strain: the element X changes", "GaN with n In on cation sites, in a cell of 48 formula units, as a film at +2% strain: the number n changes", "GaN with 8 In on cation sites, in a cell of 48 formula units, as a film: the strain changes"], "method": "Plane-wave PAW DFT in our DFT code, at 0 K, in a neutral periodic cell of 48 formula units, Ga40In8N48, with a smooth cutoff centred at 570 eV (510 in HSE06). Structures were searched with the learned potential PET-MAD, and relaxed on the forces of r²SCAN+rVV10. The cations are in one fixed quasi-random arrangement. The film is a bulk cell with no surfaces, whose plane is held at this strain from the same composition's stress-free wurtzite phase (positive is tensile). Its height is free. Values in r²SCAN, PBEsol and LDA are each relaxed again in that functional, on its own lattice. Gaps are between the last filled and the first empty level on four k-points that include Γ, after a search for lower electronic states, and HSE06's are on the r²SCAN+rVV10 structures. Optical permittivities and Born charges are by perturbation theory, on k-points that our DFT code refines. The ions' harmonic response, the stiffness and the Berry phases are by finite differences on a shifted 2×2×2 k-mesh.", "definitions": "Permittivities are relative and at fixed strain, stiffnesses are at fixed field, and piezoelectric constants are the proper ones. All are those of one domain, with no part from moving walls, hopping defects or a change of phase. Axis 3 is c, from a cation to the anion that it bonds along c, and the tensors are averaged about it. d33f = e33/C33 and e31f = e31 − e33·C13/C33 are a clamped film's, kt² = e33²/(e33² + ε₀·ε33·C33), and the sound speed is the longitudinal one at open circuit. Stiffnesses are the slopes of the stress in the strained state, and C13 is that of σ3. The effective polar frequency is that at which one vibration with all the Born charges' strength would give the ions' part of the permittivity. The shifts are means along axis 3, for a field or a strain along it, and linearity is tested only there. Coordinations are Hoppe's effective ones.", "known_errors": ["Mean errors of r²SCAN+rVV10 against measurements at room temperature, with marks that were set beforehand: undoped wurtzites' stiffness, 5% on 15 values (mark 10%); undoped wurtzites' piezoelectric constants, 17% on 6 values (mark 20%); undoped wurtzites' static permittivity, 8% on 5 values (mark 15%); d33 in wurtzite alloys other than AlScN, 57% on 4 values (mark 30%), which misses; their gain in d33, 37% on 6 changes with doping (mark 50%); wurtzites' optical permittivity, 12% on 11 values (mark 10%) and 37% on 5 changes with doping (mark 50%), which misses.", "For GaN alone, the sizes were off by these amounts: static permittivity +0 to +1% (2 values); stiffness −2 to +5% (5 values); optical permittivity +1% (1 value).", "Most alloys' measured values are films' or resonators', and laboratories differ by up to about half, so that error may not all be the method's. Strained films, GaN's piezoelectric constants and hosts other than AlN, GaN and ZnO weren't checked against measurements.", "Against denser k-meshes, in three alloys, the semilocal permittivities, stiffnesses and e33 moved by 0.2% at most, and the shears' e by under 2%.", "In 8 polar cells VASP, along our DFT code's patterns of shifts, differed on average by 12.6% in the ions' part of ε33, 1.2% in e33 and 0.3% in C33.", "In 12 nitride alloys, the standard deviation between two or three quasi-random arrangements was 0 to 8% in e33, 1 to 12% in d33f and 0 to 5% in ε33."], "phases": {"wurtzite": {"static_permittivity_33": {"r²SCAN+rVV10": 11.52, "r²SCAN": 11.6, "PBEsol": 12.36, "LDA": 11.76}, "static_permittivity_11": {"r²SCAN+rVV10": 10.79, "r²SCAN": 10.89, "PBEsol": 11.53, "LDA": 11.01}, "optical_permittivity_33": {"r²SCAN+rVV10": 5.96, "r²SCAN": 5.95, "PBEsol": 6.61, "LDA": 6.31}, "optical_permittivity_11": {"r²SCAN+rVV10": 5.94, "r²SCAN": 5.93, "PBEsol": 6.54, "LDA": 6.27}, "e33_C_per_m2": {"r²SCAN+rVV10": 1.15, "r²SCAN": 1.09, "PBEsol": 1.09, "LDA": 1.15}, "e31_C_per_m2": {"r²SCAN+rVV10": -0.29, "r²SCAN": -0.25, "PBEsol": -0.27, "LDA": -0.31}, "e15_C_per_m2": {"r²SCAN+rVV10": -0.23, "r²SCAN": -0.2, "PBEsol": -0.21, "LDA": -0.25}, "d33f_pm_per_V": {"r²SCAN+rVV10": 3.57, "r²SCAN": 3.4, "PBEsol": 3.56, "LDA": 3.51}, "e31f_C_per_m2": {"r²SCAN+rVV10": -0.62, "r²SCAN": -0.55, "PBEsol": -0.58, "LDA": -0.64}, "thickness_coupling_kt2_percent": {"r²SCAN+rVV10": 3.9, "r²SCAN": 3.5, "PBEsol": 3.4, "LDA": 3.7}, "C33_GPa": {"r²SCAN+rVV10": 323, "r²SCAN": 320, "PBEsol": 307, "LDA": 329}, "C11_GPa": {"r²SCAN+rVV10": 300, "r²SCAN": 297, "PBEsol": 284, "LDA": 303}, "C12_GPa": {"r²SCAN+rVV10": 105, "r²SCAN": 100, "PBEsol": 97, "LDA": 105}, "C13_GPa": {"r²SCAN+rVV10": 92, "r²SCAN": 88, "PBEsol": 86, "LDA": 93}, "C44_GPa": {"r²SCAN+rVV10": 89, "r²SCAN": 90, "PBEsol": 84, "LDA": 89}, "sound_speed_along_c_km_per_s": {"r²SCAN+rVV10": 7.38, "r²SCAN": 7.35, "PBEsol": 7.19, "LDA": 7.35}, "gap_eV": {"r²SCAN+rVV10": 1.6, "r²SCAN": 1.59, "PBEsol": 1.18, "LDA": 1.39, "HSE06": 2.44}, "lattice_constants_A": {"r²SCAN+rVV10": [3.301, 5.202], "r²SCAN": [3.309, 5.215], "PBEsol": [3.306, 5.214], "LDA": [3.275, 5.168]}, "what_explains_them_in_r²SCAN+rVV10": {"c_over_a": 1.576, "mean_u": 0.3826, "least_and_most_buckling_of_a_column_A": [0.44, 0.67], "volume_per_cation_site_A3": 24.55, "density_g_per_cm3": 6.172, "by_element": {"Ga": {"coordination": 4.0, "bond_A": 1.972, "bader_charge_e": 1.65, "born_charge_11_33_e": [2.7, 2.79], "shift_against_N_pm_per_MV_per_cm": 0.25, "shift_against_N_pm_per_percent_of_strain": 0.91}, "In": {"coordination": 4.0, "bond_A": 2.141, "bader_charge_e": 1.57, "born_charge_11_33_e": [2.78, 2.99], "shift_against_N_pm_per_MV_per_cm": 0.34, "shift_against_N_pm_per_percent_of_strain": 1.68}, "N": {"coordination": 3.9, "bond_A": 1.99, "bader_charge_e": -1.64, "born_charge_11_33_e": [-2.71, -2.83]}}, "mean_stress_in_the_plane_GPa": 7.6, "effective_polar_frequency_11_33_per_cm": [507, 494], "ions'_part_of_the_permittivity_33": {"linear": 5.56, "between fields of ±1 MV/cm": 5.57}, "with_the_ions_clamped": {"e33_C_per_m2": -0.78, "C33_GPa": 403}, "ions'_part_of_e33_C_per_m2": {"linear": 1.93, "between strains of ±0.5%": 1.93}}}}, "changes": {"from": "GaN with In on 16.7% of the cation sites, as a (0001) film at 0% biaxial strain", "the wurtzite phase's static permittivity along c": {"r²SCAN+rVV10": 0.32, "r²SCAN": 0.3, "PBEsol": 0.4, "LDA": 0.36, "methods_agree_on_the_sign": "yes"}, "the wurtzite phase's e33, in C/m²": {"r²SCAN+rVV10": 0.26, "r²SCAN": 0.26, "PBEsol": 0.25, "LDA": 0.25, "methods_agree_on_the_sign": "yes"}, "the wurtzite phase's d33 with its plane clamped, in pm/V": {"r²SCAN+rVV10": 1.1, "r²SCAN": 1.08, "PBEsol": 1.13, "LDA": 1.06, "methods_agree_on_the_sign": "yes"}, "the wurtzite phase's thickness coupling kt², in %": {"r²SCAN+rVV10": 1.7, "r²SCAN": 1.6, "PBEsol": 1.5, "LDA": 1.6, "methods_agree_on_the_sign": "yes"}, "the wurtzite phase's C33, in GPa": {"r²SCAN+rVV10": -39, "r²SCAN": -38, "PBEsol": -37, "LDA": -40, "methods_agree_on_the_sign": "yes"}}, "r²SCAN+rVV10_structure_of_the_wurtzite_phase": {"cell_A": [[9.903, 0.0, 0.0], [0.0, 11.435, 0.0], [0.0, 0.0, 10.405]], "fractional_positions": {"Ga": "0.0016 0.0005 0.9998; 0.1646 0.2482 0.9995; 0.9996 0.1634 0.2494; 0.1627 0.4115 0.2475; 0.9961 0.0005 0.5000; 0.1614 0.2499 0.4997; 0.9989 0.1664 0.7497; 0.1611 0.4120 0.7532; 0.0031 0.5017 0.9975; 0.1619 0.7524 0.0009; 0.0019 0.6703 0.2503; 0.1614 0.9201 0.2472; 0.9974 0.4998 0.5038; 0.1586 0.7544 0.5008; 0.9977 0.6672 0.7499; 0.1611 0.9203 0.7533; 0.3300 0.9998 0.0008; 0.4995 0.2501 0.0032; 0.3309 0.1692 0.2469; 0.5019 0.4081 0.2485; 0.5035 0.2466 0.4967; 0.3311 0.1637 0.7526; 0.3305 0.4951 0.0056; 0.4990 0.7514 0.9980; 0.5014 0.9222 0.2512; 0.5064 0.7537 0.5050; 0.5008 0.9194 0.7505; 0.8344 0.2505 0.9967; 0.6687 0.1633 0.2531; 0.6720 0.9990 0.5009; 0.8342 0.2490 0.5034; 0.6686 0.1653 0.7468; 0.8372 0.4175 0.7516; 0.6656 0.4999 0.9979; 0.8394 0.7495 0.9977; 0.8376 0.9182 0.2527; 0.6723 0.4998 0.5050; 0.8353 0.7497 0.5035; 0.6729 0.6704 0.7516; 0.8377 0.9160 0.7475", "In": "0.3315 0.0014 0.4969; 0.5022 0.4105 0.7500; 0.3308 0.6695 0.2455; 0.3308 0.4970 0.4922; 0.3297 0.6705 0.7512; 0.6684 0.0004 0.9975; 0.8368 0.4139 0.2481; 0.6688 0.6701 0.2489", "N": "0.9989 0.0020 0.1886; 0.1626 0.2474 0.1880; 0.9976 0.1651 0.4399; 0.1488 0.4101 0.4347; 0.9989 0.0031 0.6890; 0.1650 0.2473 0.6904; 0.9995 0.1658 0.9385; 0.1653 0.4136 0.9422; 0.0126 0.5085 0.1847; 0.1540 0.7597 0.1867; 0.9984 0.6645 0.4405; 0.1515 0.9142 0.4344; 0.0011 0.5006 0.6930; 0.1509 0.7598 0.6883; 0.0019 0.6654 0.9378; 0.1654 0.9177 0.9420; 0.3315 0.0024 0.1930; 0.5021 0.2433 0.1915; 0.3312 0.1812 0.4343; 0.5164 0.4106 0.4386; 0.3302 0.9982 0.7023; 0.4990 0.2329 0.6838; 0.3329 0.1671 0.9426; 0.4978 0.4160 0.9541; 0.3327 0.4849 0.1956; 0.5008 0.7663 0.1823; 0.3331 0.6825 0.4533; 0.5134 0.9138 0.4388; 0.3195 0.4923 0.6956; 0.5130 0.7569 0.6920; 0.3303 0.6642 0.9595; 0.4876 0.9129 0.9366; 0.6699 0.9995 0.2026; 0.8338 0.2361 0.1847; 0.6704 0.1647 0.4422; 0.8344 0.4152 0.4536; 0.6703 0.9992 0.6926; 0.8339 0.2509 0.6922; 0.6659 0.1797 0.9341; 0.8355 0.4182 0.9424; 0.6556 0.4943 0.1830; 0.8466 0.7575 0.1855; 0.6690 0.6655 0.4540; 0.8347 0.9145 0.4424; 0.6788 0.5063 0.6927; 0.8360 0.7513 0.6914; 0.6682 0.6680 0.9422; 0.8470 0.9110 0.9346"}}, "run_times": ["one phase's search with PET-MAD, and its r²SCAN+rVV10 relaxations in our DFT code, 2 runs (96 atoms): 154 to 179 s each on 4 vCPUs (AMD EPYC).", "one phase's r²SCAN+rVV10 relaxations in our DFT code as a clamped film, with starts and steps from PET-MAD (96 atoms): 118 s on 8 vCPUs (Intel Xeon).", "r²SCAN+rVV10 relaxations and responses to fields and strains, for 1 phase, in our DFT code (96 atoms): 3,974 s on 16 vCPUs (AMD EPYC).", "the phases relaxed again in r²SCAN, in our DFT code, with steps from PET-MAD (96 atoms): 65 s on 8 vCPUs (AMD EPYC).", "r²SCAN relaxations and responses to fields and strains, for 1 phase, in our DFT code (96 atoms): 4,377 s on 16 vCPUs (Intel Xeon).", "the phases relaxed again in PBEsol, in our DFT code, with steps from PET-MAD (96 atoms): 48 s on 8 vCPUs (AMD EPYC).", "PBEsol relaxations and responses to fields and strains, for 1 phase, in our DFT code (96 atoms): 2,493 s on 16 vCPUs (AMD EPYC).", "the phases relaxed again in LDA, in our DFT code, with steps from PET-MAD (96 atoms): 85 s on 8 vCPUs (Intel Xeon).", "LDA relaxations and responses to fields and strains, for 1 phase, in our DFT code (96 atoms): 6,906 s on 16 vCPUs (Intel Xeon).", "HSE06 single points in our DFT code, with a search for lower electronic states (96 atoms): 426 s on 16 vCPUs (Intel Xeon)."]}